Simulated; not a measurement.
{"formula": "P2S7", "space_group": "P2_1/c", "property": "relaxed structure and formation energy", "method": {"name": "r²SCAN+rVV10", "program": "dft", "known_error": "On crystals of molecules or chains in our tests, it missed measured formation enthalpies by 0.07 eV per atom and volumes by 3% on average. Its competing phases and elements may have used any of our builds. Put on one zero, their energies agreed within 0.13 meV per atom in nine of ten, but about one magnetic run in fifty ended in another state."}, "notes": ["A learned potential took the relaxation's first steps, and DFT finished it. No distortion of lower symmetry was looked for, except any that an order of spins or orbitals brings, so the crystal may be unstable against one.", "The hull is built from a list of measured and predicted phases of these elements, in the same method. Most of those were relaxed by a learned potential and then loosely by DFT, which in a few left the potential's cell as it was.", "A label such as P1 counts that element's sites, in the structure's order.", "The gap in r²SCAN+rVV10 is typically 20 to 30% too narrow, by our tests."], "structure": {"cell": {"a": 6.506, "b": 10.755, "c": 12.64, "beta": 93.64}, "sites": [["P", "4e", 0.02, 0.1824, 0.1005], ["P", "4e", 0.3432, 0.7059, 0.8197], ["S", "4e", 0.0325, 0.6461, 0.8224], ["S", "4e", 0.0766, 0.2204, 0.9414], ["S", "4e", 0.1533, 0.6571, 0.1058], ["S", "4e", 0.2336, 0.0708, 0.1548], ["S", "4e", 0.2875, 0.6205, 0.3942], ["S", "4e", 0.404, 0.7404, 0.6605], ["S", "4e", 0.4476, 0.0969, 0.6187]], "relaxed_in": "r²SCAN+rVV10", "before_relaxation": {"source": "a calculated one from the Materials Project", "space_group": "P2_1/c", "cell": {"a": 6.625, "b": 11.19, "c": 12.883, "beta": 94.07}, "sites": [["P", "4e", 0.0147, 0.1866, 0.1], ["P", "4e", 0.3377, 0.7027, 0.8206], ["S", "4e", 0.0323, 0.6482, 0.8246], ["S", "4e", 0.0694, 0.2218, 0.9439], ["S", "4e", 0.156, 0.6631, 0.1076], ["S", "4e", 0.2231, 0.0791, 0.1532], ["S", "4e", 0.2883, 0.6308, 0.3942], ["S", "4e", 0.3957, 0.7356, 0.6646], ["S", "4e", 0.4557, 0.0978, 0.6213]]}}, "values": {"formation_energy_eV_per_atom": -0.173, "energy_above_hull_meV_per_atom": 0, "cohesive_energy_eV_per_atom": 3.35, "band_gap_eV": 2.26, "gap_is_direct": false, "least_direct_gap_eV": 2.31, "density_g_per_cm3": 2.16, "volume_Å3_per_atom": 24.52, "magnetic_order": "none", "dimensions_of_bonding": 1, "is_polar": false, "nearest_neighbours_Å": {"P–S": 1.92, "S–S": 2.05}, "neighbours": {"P1 and P2": "4 S at 1.92 to 2.13 Å", "S1 and S5": "2 P at 2.11 to 2.13 Å (86° apart)", "S2 and S6": "1 S at 2.05 Å and 1 P at 2.11 Å (S–S–P 103 to 104°)", "S3": "2 S at 2.05 Å (108° apart)", "S4 and S7": "1 P at 1.92 to 1.93 Å"}, "lowest_mixture_of_other_formulas": [{"formula": "P4S10", "space_group": "P-1", "share_of_atoms": 0.778, "formation_energy_eV_per_atom": -0.209, "structure_is_from": "the Materials Project"}, {"formula": "S", "share_of_atoms": 0.222}], "energy_above_that_mixture_meV_per_atom": -10}, "notes_on_the_results": {"notes": ["Through its 4 S, each P shares an edge with 1 P.", "The strongest bonds, judged by their lengths, form chains, and the shortest contact between those is S–S at 3.26 Å.", "The formation energy is relative to black P (measured enthalpies usually start from red P or else from white P, which lies higher) and orthorhombic S₈.", "Another structure of this formula, one from the Materials Project in space group P-1, lies 2 meV per atom below the crystal, which counts as a tie, and its volume is about 3% smaller.", "The relaxed crystal is itself among the listed phases, one from the Materials Project, and the Materials Project or the COD lists a sample in its space group.", "No moments survive from a start with parallel spins.", "The band gap is indirect, from a point near k = (0.04, 0.06, 0.28) to the zone-boundary point k = (0, 0.5, 0). At their nearest, the two edges' k-points lie 0.30 Å⁻¹ apart. The least direct gap lies at Γ. Here k is in the reciprocal axes of the conventional cell."]}, "run_times": {"relaxation_and_ground_state": ["The learned potential PET-MAD, first guess at the structure, which DFT may not use (36 atoms): 14 s on 4 vCPUs (Intel Xeon).", "r²SCAN+rVV10 single point (36 atoms, 12 k-points, spin-polarised): 10 s on 16 vCPUs (AMD EPYC).", "r²SCAN+rVV10 relaxation, 2 runs (36 atoms): 16 s (54 k-points, 2 steps) and 21 s (12 k-points, 12 steps) on 16 vCPUs (AMD EPYC).", "r²SCAN+rVV10 single point with band energies, 3 runs (36 atoms, 12 k-points): from 12 s (bands at 9 k-points) to 25 s (bands at 61 k-points) on 16 vCPUs (AMD EPYC), summing to 52 s.", "Together these used 27 vCPU-minutes."]}}